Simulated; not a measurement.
{"formula": "Cu2HgSiSe4", "space_group": "Pmn2_1", "property": "dielectric response", "method": {"name": "r²SCAN perturbation theory, at 0 K", "program": "dft"}, "notes": ["In our tests on crystals that have gaps under 1.5 eV and no Pb or Bi, the electronic permittivity was up to 40% off.", "Our six compounds of Cu had electronic permittivities 15 to 38% too high.", "The indices and the reflectance, at normal incidence, hold well below the gap and above the vibrations, and the polarisability is by Clausius and Mossotti's relation. A single permittivity is a mean over directions, and the single index and the reflectance follow from the mean electronic permittivity. The principal indices are listed lowest first, and the birefringence is their spread.", "Tensors have x along a and y in the plane of a and b, and a Born tensor is that of the atom at its site's listed position, with a row for each direction of the field. An element's sites are numbered in the structure's order.", "The listed frequencies are harmonic, at Γ and transverse, with each degenerate set given once. Stability away from Γ wasn't calculated.", "The static permittivity is for a cell that keeps its shape, so it leaves out any part from a piezoelectric strain.", "The values leave out spin–orbit coupling.", "The remaining notes are on the crystal's structure and ground state.", "r²SCAN puts Cu's and Ag's filled d levels too high, so such a compound's gap is typically 0.6 to 1.1 eV too narrow, and can close."], "caution": "Some of these results are doubtful; see the notes after them.", "structure": {"cell": {"a": 8.035, "b": 6.81, "c": 6.589}, "sites": [["Cu", "4b", 0.2517, 0.1738, 0], ["Hg", "2a", 0, 0.6493, 0.002], ["Si", "2a", 0, 0.3214, 0.4939], ["Se", "2a", 0, 0.2886, 0.8426], ["Se", "2a", 0, 0.6492, 0.4066], ["Se", "4b", 0.2268, 0.1574, 0.3642]], "relaxed_in": "r²SCAN", "starting_structure": "a calculated one from the Materials Project"}, "values": {"static_permittivity": 15.3, "electronic_permittivity": 10.5, "ionic_permittivity": 4.76, "refractive_index": 3.24, "principal_refractive_indices": [3.161, 3.274, 3.287], "birefringence": 0.127, "reflectance_below_the_gap": 0.279, "electronic_polarisability_Å3_per_formula_unit": 32.7, "static_permittivity_tensor": [[18.3, 0, 0], [0, 12.7, 0], [0, 0, 14.9]], "electronic_permittivity_tensor": [[10.7, 0, 0], [0, 9.99, 0], [0, 0, 10.8]], "born_charges_e": [{"site": "Cu", "mean": 0.93, "tensor": [[0.89, 0.04, 0.03], [-0.02, 0.93, 0], [-0.07, 0.14, 0.97]]}, {"site": "Hg", "mean": 2.76, "tensor": [[3.12, 0, 0], [0, 2.31, -0.15], [0, 0.25, 2.87]]}, {"site": "Si", "mean": 2.59, "tensor": [[2.82, 0, 0], [0, 2.17, 0.5], [0, -0.68, 2.79]]}, {"site": "Se1", "mean": -1.81, "tensor": [[-0.86, 0, 0], [0, -1.85, -0.59], [0, -0.33, -2.72]]}, {"site": "Se2", "mean": -1.77, "tensor": [[-0.93, 0, 0], [0, -2.16, 0.48], [0, 0.73, -2.23]]}, {"site": "Se3", "mean": -1.82, "tensor": [[-2.97, 0.24, 0.25], [0.03, -1.16, -0.31], [0.08, -0.11, -1.32]]}], "infrared_active_frequencies_cm-1": [32, 35, 43, 51, 55, 63, 74, 86, 97, 97, 118, 119, 126, 142, 147, 150, 152, 165, 166, 170, 171, 176, 179, 185, 190, 192, 196, 204, 212, 213, 378, 379, 392, 393, 410], "permittivity_that_each_adds": [1.28, 0.0, 0.02, 0.37, 0.14, 0.01, 0.15, 0.01, 0.03, 0.09, 0.8, 0.17, 0.28, 0.12, 0.28, 0.02, 0.01, 0.02, 0.03, 0.0, 0.01, 0.0, 0.07, 0.12, 0.01, 0.03, 0.01, 0.02, 0.02, 0.0, 0.25, 0.27, 0.0, 0.02, 0.11], "other_optical_frequencies_cm-1": [28, 43, 67, 83, 116, 150, 176, 195, 202, 383], "highest_polar_longitudinal_frequency_cm-1": 417}, "ground_state": {"method": "r²SCAN", "program": "dft", "energy_above_hull_meV_per_atom": 0, "magnetic_order": "none"}, "notes_on_the_results": {"notes": ["The k-mesh may be coarse for the vibrations. It wasn't refined further, since a small error in their forces would change the static permittivity by under 4%.", "The least direct gap is only 0.30 eV in r²SCAN, whose gaps are usually too narrow, so the electronic permittivity and the figures that follow from it may be too large. In our tests r²SCAN's ε∞ was 7% above measurement in GaAs, but 29% in Cu₂O, whose band edge has d states.", "Of the 4.76 that the ions add to the mean permittivity, 1.28 comes from the vibration at 32 cm⁻¹ (kinetic energy 51% Hg, 25% Se and 24% Cu) and 0.80 from that at 118 cm⁻¹ (47% Se, 34% Cu and 17% Hg). The polar vibrations' mean frequency, weighted by what each adds and taken over inverse squares, is 54 cm⁻¹.", "The lowest optical vibration's kinetic energy is 79% Hg and 17% Se, and the highest one's 83% Si and 16% Se."], "on_the_method": {"known_error": "In our tests against measurements, in r²SCAN, electronic permittivities over 5, in transition metals' compounds, were typically 16% too high (12 crystals), and static ones under 20 in those compounds were 13% off (10, mostly measured at room temperature)."}}, "run_times": {"this_property": ["r²SCAN DFPT Γ-point phonons, permittivity and Born charges with their ground state (16 atoms, 120 k-points, further k-points of its own for the field's response): 7.8 min on 16 vCPUs (AMD EPYC)."]}}